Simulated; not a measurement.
{"formula": "V12RuGa3", "space_group": "Pmmm", "property": "relaxed structure and formation energy", "method": {"name": "r²SCAN", "program": "dft", "known_error": "On magnetic metals in our tests, it missed measured formation enthalpies by 0.08 eV per atom and volumes by 2% on average. Its competing phases and elements may have used any of our builds. Put on one zero, their energies agreed within 0.13 meV per atom in nine of ten, but about one magnetic run in fifty ended in another state."}, "notes": ["A learned potential took the relaxation's first steps, and DFT finished it. No distortion of lower symmetry was looked for, except any that an order of spins or orbitals brings, so the crystal may be unstable against one.", "The hull is built from a list of measured and predicted phases of these elements, in the same method. Most of those were relaxed by a learned potential and then loosely by DFT, which in a few left the potential's cell as it was.", "In our tests the cohesive energies of 22 transition metals missed by 0.4 eV per atom on average, and a compound carries its elements' errors in proportion.", "The states at the Fermi level are averaged over about 0.1 eV.", "A label such as V1 counts that element's sites, in the structure's order.", "The formation energy is relative to bcc V, hcp Ru and α-Ga.", "Our list of phases has no other structure of this formula, so none was compared."], "caution": "Some of these results are doubtful; see the notes after them.", "structure": {"cell": {"a": 4.736, "b": 4.762, "c": 9.508}, "sites": [["V", "2i", 0.2534, 0, 0], ["V", "2j", 0.2499, 0, 0.5], ["V", "2r", 0, 0.5, 0.119], ["V", "2r", 0, 0.5, 0.3696], ["V", "4v", 0.5, 0.2553, 0.2474], ["Ru", "1f", 0.5, 0.5, 0], ["Ga", "1h", 0.5, 0.5, 0.5], ["Ga", "2q", 0, 0, 0.2501]], "relaxed_in": "r²SCAN", "before_relaxation": {"source": "a calculated one from the Alexandria database", "space_group": "Pmmm", "cell": {"a": 4.766, "b": 4.782, "c": 9.566}, "sites": [["V", "2i", 0.2529, 0, 0], ["V", "2j", 0.2487, 0, 0.5], ["V", "2r", 0, 0.5, 0.1204], ["V", "2r", 0, 0.5, 0.3707], ["V", "4v", 0.5, 0.2547, 0.2471], ["Ru", "1f", 0.5, 0.5, 0], ["Ga", "1h", 0.5, 0.5, 0.5], ["Ga", "2q", 0, 0, 0.2508]]}}, "values": {"formation_energy_eV_per_atom": -0.262, "energy_above_hull_meV_per_atom": 32, "cohesive_energy_eV_per_atom": 4.69, "band_gap_eV": 0.0, "states_at_fermi_level_per_eV_per_atom": 1.12, "unenhanced_sommerfeld_coefficient_mJ_per_K2_per_mol_of_atoms": 2.63, "density_g_per_cm3": 7.14, "volume_Å3_per_atom": 13.4, "magnetic_order": "antiferromagnetic", "kind_of_order_is_decided_in_this_method": true, "net_moment_μB_per_formula_unit": 0.0, "dimensions_of_bonding": 3, "is_polar": false, "nearest_neighbours_Å": {"V–V": 2.26, "V–Ru": 2.62, "V–Ga": 2.64}, "neighbours": {"V1 and V3": "10 V (2 at 2.26 to 2.40 and 8 at 2.89 to 2.91 Å), 2 Ru at 2.62 to 2.65 Å and 2 Ga at 2.66 to 2.69 Å", "V2 and V4": "10 V (2 at 2.37 to 2.48 and 8 at 2.88 to 2.94 Å) and 4 Ga at 2.64 to 2.67 Å", "V5": "10 V (2 at 2.33 to 2.43 and 8 at 2.88 to 2.94 Å), 1 Ru at 2.63 Å and 3 Ga (2 at 2.66 and 1 at 2.67 Å)", "Ru": "12 V (4 at 2.62, 4 at 2.63 and 4 at 2.65 Å) [icosahedron]", "Ga1 and Ga2": "12 V at 2.64 to 2.69 Å [icosahedron]"}, "lowest_mixture_of_other_formulas": [{"formula": "V3Ga", "space_group": "Fm-3m", "share_of_atoms": 0.75, "formation_energy_eV_per_atom": -0.278, "structure_is_from": "our own calculations"}, {"formula": "V3Ru", "space_group": "Immm", "share_of_atoms": 0.25, "formation_energy_eV_per_atom": -0.341, "structure_is_by_analogy": true}], "energy_above_that_mixture_meV_per_atom": 32}, "notes_on_the_results": {"notes": ["The relaxed crystal is itself among the listed phases, one from Alexandria.", "DFT often gives a metal weak moments that the real one lacks, so this one's may not be real."]}, "run_times": {"relaxation_and_ground_state": ["The learned potential PET-OMat, first guess at the structure, which DFT may not use (16 atoms): 9 s on 4 vCPUs (AMD EPYC).", "r²SCAN single point, 3 runs (16 atoms): from 16 s (144 k-points, light settings) to 32 s (48 k-points, spin-polarised) on 4 vCPUs (AMD EPYC), summing to 79 s.", "r²SCAN single point, 15 runs: from 10 s (16 atoms, 144 k-points, spin-polarised, light settings) to 54 s (16 atoms, 448 k-points, spin-polarised) on 16 vCPUs (AMD EPYC), summing to 5.0 min.", "r²SCAN relaxation, 3 runs (16 atoms, 5 steps): from 15 s (180 k-points) to 1.9 min (448 k-points, spin-polarised) on 16 vCPUs (AMD EPYC), summing to 2.4 min.", "r²SCAN single point with band energies (16 atoms, 448 k-points, bands at 207 k-points, spin-polarised): 96 s on 16 vCPUs (AMD EPYC).", "Together these used 2.5 vCPU-hours."]}}